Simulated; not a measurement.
{"formula": "FeIr3", "space_group": "Cmmm", "property": "Mössbauer parameters", "of": {"nucleus": "193Ir"}, "method": {"name": "r²SCAN", "program": "dft", "known_error": "These runs use the DFT code's usual PAW data, as the ground state did."}, "notes": ["The hyperfine field rests on the calculated magnetic order, leaves out its orbital and dipolar parts, which can be as large, and isn't given as a value. It has hardly been tested at this nucleus, and may be several times off.", "Spin–orbit coupling is left out, which can move the gradients at and beside Ir. In our tests it moved some heavy elements' by next to nothing, and Bi's in Bi₂Se₃ by over half.", "The gradients are those of the magnetic state, whose order, uneven filling of the orbitals or slight distortion can give a site a gradient or an asymmetry that the structure's symmetry forbids.", "Where the asymmetry is near 1, the signs and Vzz's axis say little.", "The line was fitted to shifts from −2.26 to +0.26 mm/s, so one outside that range may be further off.", "The remaining notes are on the crystal's structure and ground state.", "r²SCAN puts the magnetic metals Cr, Fe and Co too low in energy beside many of their compounds, so one that has been made can seem unstable, most of all where that element is among its competing phases.", "r²SCAN can give a metal moments that are too large, or that the real one lacks, and can choose the wrong order."], "values": {"sites": {"Ir1": {"isomer_shift_mm_per_s": 0.37, "quadrupole_splitting_mm_per_s": -0.94, "Vzz_1e21_V_per_m2": -5.55, "asymmetry": 0.81, "Vzz_axis": "along b", "contact_hyperfine_field_T": null}, "Ir2": {"isomer_shift_mm_per_s": 0.32, "quadrupole_splitting_mm_per_s": 1.0, "Vzz_1e21_V_per_m2": 6.45, "asymmetry": 0.09, "Vzz_axis": "along b", "contact_hyperfine_field_T": null}}, "mean_isomer_shift_mm_per_s": 0.34}, "structure": {"cell": {"a": 5.424, "b": 7.513, "c": 2.713}, "sites": [["Fe", "2a", 0, 0, 0], ["Ir", "2b", 0.5, 0, 0], ["Ir", "4f", 0.25, 0.25, 0.5]], "relaxed_in": "r²SCAN", "starting_structure": "a calculated one from the Alexandria database"}, "ground_state": {"method": "r²SCAN", "program": "dft", "energy_above_hull_meV_per_atom": 7, "magnetic_order": "antiferromagnetic"}, "notes_on_the_results": {"notes": ["The parameters are for atoms at rest. Velocities are for the γ ray of 73 keV. The splitting has the sign of eQVzz, for the ground level's tabulated quadrupole moment Q of +751 mb (Stone, IAEA, INDC(NDS)-0833, 2021). A site's number counts its element's sites in the structure's order.", "At Ir1 the calculation gives a contact hyperfine field of size 5.1 T.", "At Ir2 the calculation gives a contact hyperfine field of zero.", "By Löwdin's projections in the DFT code, Ir1's d orbitals hold 7.89 electrons, and dxy + dx²−y² − (dxz + dyz)/2 − dz² is +0.03, with z along the axis of Vzz; Ir2's d orbitals hold 7.98 electrons, and dxy + dx²−y² − (dxz + dyz)/2 − dz² is −0.05, with z along the axis of Vzz. These counts move charge from anions to cations, so they compare only between sites with like neighbours, and to about 0.03 electron. A positive imbalance makes Vzz more positive, but uneven p orbitals, which aren't counted, often outweigh it.", "The isomer shift is against Ir metal, from the density at the nucleus by a straight line that is fitted to the measured shifts of 7 sites. So few sites make the known error itself unsure, and five of them are complex ions, which we calculated in salts of our own choice."]}, "run_times": {"this_property": ["r²SCAN single point with electric field gradients (8 atoms, 3,520 k-points, spin-polarised): 88 s on 16 vCPUs (Intel Xeon).", "r²SCAN single point with electric field gradients on a coarser k-mesh as a check (8 atoms, 1,632 k-points, spin-polarised): 46 s on 16 vCPUs (Intel Xeon).", "r²SCAN single point (8 atoms, 784 k-points, spin-polarised): 19 s on 16 vCPUs (AMD EPYC).", "Together these used 41 vCPU-minutes."]}}